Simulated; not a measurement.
{"formula": "Ni2W(CN)8", "space_group": "I4/mcm", "property": "phonon spectrum", "method": {"name": "harmonic phonons by finite displacements in r²SCAN", "program": "The DFT code for the forces and phonopy 4.13 for the interpolation, with our own scripts for the force constants and sums", "known_error": "In our tests of r²SCAN on insulators without moments, the highest optical frequency at Γ, without any longitudinal shift, was typically 1.3% from the measured one (91 crystals) and the entropy at 298 K 1.2% (62), with nine in ten within about 6 and 4%, but one soft polar mode was 30% too low."}, "notes": ["The force constants are from frozen waves at 3 distinct wavevectors, on a superlattice that is at least 12 Å across.", "The LO–TO splitting is from Born charges and ε∞ found by perturbation theory with r²SCAN.", "The sums over the modes are given whether or not the crystal survives to each temperature, and leave out anharmonicity and thermal expansion.", "An instability between the calculated wavevectors could be missed, as could a weak one to a uniform strain.", "The Debye temperature is that of a Debye spectrum with the same mean frequency, and can lie far from the usual one, which rests on the sound waves.", "The dispersion's lines are in the reciprocal axes of the conventional cell, and run from Γ up to the wave that doubles the primitive cell. A point with * is interpolated, which is least sure for the lowest branches, and can make a real mode imaginary. At ζ = 0 the longitudinal modes have their shift for that direction. Only the lowest and the highest modes are listed, and … stands for the rest.", "Wavevectors q are in the reciprocal axes of the conventional cell.", "The values leave out spin–orbit coupling.", "The remaining notes are on the crystal's structure and ground state.", "The gap in r²SCAN is typically 20 to 30% too narrow, by our tests."], "caution": "Some of these results are doubtful; see the notes after them.", "structure": {"cell": {"a": 10.865, "c": 12.64}, "sites": [["Ni", "8h", 0.1852, 0.6852, 0], ["W", "4a", 0, 0, 0.25], ["C", "32m", 0.0658, 0.1492, 0.3452], ["N", "32m", 0.1061, 0.2252, 0.3992]], "relaxed_in": "r²SCAN", "starting_structure": "a measured one from the Crystallography Open Database"}, "values": {"has_imaginary_modes": null, "highest_frequency_cm-1": 2261, "optical_frequencies_at_gamma_cm-1": [61, 61, 65, 89, 91, 92, 94, 94, 98, 110, 110, 110, 128, 145, 145, 151, 158, 158, 166, 194, 197, 197, 198, 225, 234, 237, 242, 247, 252, 252, 254, 258, 258, 269, 269, 281, 309, 331, 331, 339, 345, 345, 347, 347, 351, 354, 356, 356, 381, 382, 382, 386, 415, 415, 425, 425, 425, 431, 442, 442, 453, 453, 457, 458, 458, 460, 463, 463, 463, 473, 473, 483, 483, 488, 488, 488, 498, 501, 501, 552, 553, 553, 570, 570, 571, 573, 580, 584, 585, 586, 586, 589, 592, 593, 593, 2215, 2216, 2222, 2222, 2223, 2223, 2224, 2224, 2227, 2227, 2229, 2237, 2237, 2240, 2250, 2261], "frequencies_at_zone_boundary_cm-1": {"q = (1/2, 1/2, 0)": [17, 55, 57, 62, 76, 91, 93, 94, 95, 105, 106, 108, 115, 131, 135, 136, 146, 151, 155, 155, 169, 183, 188, 197, 202, 203, 212, 214, 223, 231, 231, 233, 241, 260, 263, 276, 280, 283, 287, 288, 297, 315, 316, 331, 338, 352, 356, 357, 358, 360, 370, 370, 394, 407, 407, 408, 410, 423, 423, 429, 430, 435, 441, 445, 446, 455, 458, 460, 461, 462, 463, 466, 473, 479, 482, 484, 489, 490, 491, 498, 500, 502, 545, 551, 555, 560, 564, 569, 573, 578, 582, 586, 587, 587, 592, 594, 598, 604, 2215, 2219, 2221, 2222, 2222, 2223, 2224, 2225, 2228, 2228, 2233, 2237, 2238, 2240, 2250, 2256], "q = (0, 0, 1)": [38, 67, 67, 85, 90, 90, 100, 106, 116, 116, 118, 126, 126, 134, 139, 161, 162, 162, 165, 171, 175, 175, 179, 184, 196, 210, 215, 215, 222, 222, 225, 225, 228, 236, 244, 253, 275, 275, 283, 308, 308, 309, 331, 331, 331, 339, 350, 350, 350, 360, 368, 382, 400, 400, 408, 416, 422, 423, 423, 425, 436, 436, 436, 445, 445, 447, 459, 461, 461, 464, 464, 468, 473, 478, 478, 483, 488, 492, 492, 499, 499, 506, 544, 547, 553, 553, 562, 566, 571, 571, 586, 587, 587, 592, 594, 594, 605, 609, 2214, 2222, 2222, 2222, 2222, 2224, 2224, 2226, 2228, 2229, 2232, 2238, 2238, 2241, 2250, 2251]}, "dispersion_cm-1": {"(ζ, 0, 0)": {"ζ = 0": [0, 0, 0, 61, 61, 65, 89, 91, 92, 94, 94, 98, 110, 110, 110, 128, 145, 145, 151, 158, 158, 166, 194, "…", 2237, 2238, 2240, 2250, 2261], "ζ = 1/2*": [47, 52, 62, 66, 72, 87, 89, 93, 102, 102, 104, 115, 117, 120, 140, "…", 2235, 2239, 2240, 2250, 2256], "ζ = 1": [38, 67, 67, 85, 90, 90, 100, 105, 116, 116, 118, 126, 126, 134, 139, 161, 162, 162, 165, 171, "…", 2232, 2238, 2238, 2241, 2249, 2251]}, "(ζ, ζ, 0)": {"ζ = 0": [0, 0, 0, 61, 61, 65, 89, 91, 92, 94, 94, 98, 110, 110, 110, 128, 145, 145, 151, 158, 158, 166, 194, "…", 2237, 2238, 2240, 2250, 2261], "ζ = 1/4*": [10, 47, 50, 59, 68, 77, 86, 91, 93, 94, 95, 107, 120, 127, 128, "…", 2237, 2238, 2240, 2250, 2259], "ζ = 1/2": [17, 55, 57, 62, 76, 91, 93, 94, 95, 105, 106, 108, 115, 131, 135, "…", 2237, 2238, 2241, 2250, 2256]}, "(0, 0, ζ)": {"ζ = 0": [0, 0, 0, 61, 61, 65, 89, 91, 92, 94, 94, 98, 110, 110, 110, 128, 145, 145, 151, 158, 158, 166, 194, "…", 2229, 2237, 2237, 2240, 2250, 2261], "ζ = 1/2*": [44, 58, 58, 68, 68, 94, 94, 96, 96, 97, 101, 110, 120, 128, 128, 133, 149, 149, 163, 168, "…", 2229, 2238, 2238, 2241, 2250, 2257], "ζ = 1": [38, 67, 67, 85, 90, 90, 100, 105, 116, 116, 118, 126, 126, 134, 139, 161, 162, 162, 165, 171, "…", 2232, 2238, 2238, 2241, 2249, 2251]}}, "density_of_states": {"bin_width_cm-1": 200, "percent_of_modes": [22, 25, 38, 1, 0, 0, 0, 0, 0, 0, 0, 14]}, "mean_frequency_cm-1": 609, "mean_frequency_by_element_cm-1": {"Ni": 287, "W": 209, "C": 716, "N": 632}, "debye_temperature_of_the_mean_frequency_K": 1168, "widest_gap_cm-1": 1605, "branch_groups": [{"branches": 82, "range_cm-1": [0, 506], "kinetic_energy_percent": {"N": 41, "C": 40, "Ni": 12}}, {"branches": 16, "range_cm-1": [544, 609], "kinetic_energy_percent": {"N": 45, "C": 40, "Ni": 13}}, {"branches": 14, "range_cm-1": [2214, 2241], "kinetic_energy_percent": {"C": 54, "N": 46}}, {"branches": 2, "range_cm-1": [2249, 2261], "kinetic_energy_percent": {"C": 54, "N": 46}}], "zero_point_energy_meV_per_atom": 113.2, "vibrational_free_energy_meV_per_atom": {"50 K": 113, "100 K": 112, "200 K": 104, "298 K": 89, "600 K": 14, "1000 K": -135}, "vibrational_entropy_J_per_K_mol_atoms": {"50 K": 1.3, "100 K": 4.3, "200 K": 10.9, "298 K": 16.9, "600 K": 30.1, "1000 K": 41.1}, "isochoric_heat_capacity_J_per_K_mol_atoms": {"50 K": 2.5, "100 K": 6.4, "200 K": 13.1, "298 K": 16.7, "600 K": 20.5, "1000 K": 22.5}, "isochoric_specific_heat_at_298_K_J_per_g_K": 0.623, "mean_on_site_force_constant_N_per_m": {"Ni": 401, "W": 718, "C": 728, "N": 735}, "rms_displacement_along_one_axis_at_298_K_Å": null, "rms_displacement_along_one_axis_at_0_K_Å": null, "rms_displacement_by_axis_at_298_K_Å": null}, "ground_state": {"method": "r²SCAN", "program": "dft", "energy_above_hull_meV_per_atom": 420, "magnetic_order": "none"}, "notes_on_the_results": {"notes": ["The optical frequencies at Γ are without the shift of the longitudinal modes, which takes none above the highest.", "The zone's boundary is listed only where a wave doubles the cell. The softest mode there has 44% of its kinetic energy on W, 21% on C, 20% on N and 15% on Ni, and moves the atoms mostly perpendicular to c.", "A mode at Γ or on the zone's boundary is too soft, beside the calculation's noise, to be sure of its frequency or that it's real, so the displacements are unsettled and may be far off, and the sums at 50 to 200 K are less sure than the rest."]}, "run_times": {"this_property": ["r²SCAN single point (38 atoms, 32 k-points): 33 s on 4 vCPUs (AMD EPYC).", "r²SCAN single point, 39 runs: from 22 s (38 atoms, 32 k-points) to 65 s (76 atoms, 16 k-points) on 16 vCPUs (AMD EPYC), summing to 26 min.", "r²SCAN DFPT permittivity and Born charges with their ground state (38 atoms, 32 k-points, further k-points of its own for the field's response): 54 s on 16 vCPUs (AMD EPYC).", "phonopy, phonon spectrum and thermal properties from given force constants (38 atoms): 6 s on 4 vCPUs (AMD EPYC).", "phonopy, phonon density of states from given force constants (38 atoms): 3 s on 4 vCPUs (AMD EPYC).", "phonopy, phonon dispersion from given force constants (38 atoms): 2 s on 4 vCPUs (AMD EPYC).", "Together these used 7.2 vCPU-hours."]}}